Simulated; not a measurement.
{"formula": "AgCuSn2Te4", "space_group": "Fmm2", "property": "plasma frequency and Fermi velocity", "method": {"name": "r²SCAN+rVV10", "program": "The DFT code and BoltzTraP2 26.3.1", "known_error": "In our tests on 28 metals, its plasma frequencies missed the measured ones by 13% in the median and were mostly too high, most of all in the magnets Fe and FeSn, at 1.7 and 2.6 times the measured."}, "notes": ["BoltzTraP2 interpolated the bands from 2744 irreducible k-points. The sums over the Fermi surface are at 300 K, without spin–orbit coupling. The plasma frequency is Drude's, unscreened. All electrons are taken to have one mean free path λ, which isn't calculated. Correlations that make electrons heavier are left out.", "The remaining notes are on the crystal's structure and ground state.", "r²SCAN+rVV10 puts Cu's and Ag's filled d levels too high, so such a compound's gap is typically 0.6 to 1.1 eV too narrow, and can close."], "caution": "Some of these results are doubtful; see the notes after them.", "values": {"plasma_frequency_eV": 2.75, "rms_fermi_velocity_1e5_m_per_s": 6.65, "resistivity_times_mean_free_path_1e-16_ohm_m2": 49.8, "lowest_plasma_frequency_eV": 1.29, "highest_plasma_frequency_eV": 4.38, "resistivity_times_mean_free_path_along_best_axis_1e-16_ohm_m2": 23.2, "resistivity_times_mean_free_path_along_worst_axis_1e-16_ohm_m2": 120}, "structure": {"cell": {"a": 8.866, "b": 10.718, "c": 10.409}, "sites": [["Ag", "4a", 0, 0, 0], ["Cu", "4a", 0, 0, 0.5017], ["Sn", "8b", 0.25, 0.25, 0.2394], ["Te", "8c", 0, 0.2328, 0.4162], ["Te", "8d", 0.2365, 0, 0.6409]], "relaxed_in": "r²SCAN+rVV10", "starting_structure": "a calculated one from the Alexandria database"}, "ground_state": {"method": "r²SCAN+rVV10", "program": "dft", "energy_above_hull_meV_per_atom": 109, "magnetic_order": "none"}, "notes_on_the_results": {"notes": ["The plasma frequency is 4.38 eV along b, 1.31 along c and 1.29 along a, with a root mean square of 2.75. On their own k-mesh, these sums have 0.20 states per eV and atom at the Fermi level.", "The resistivity times λ is 23.2 × 10⁻¹⁶ Ω m² along b, 113 along c and 120 along a, with a harmonic mean of 49.8.", "Its free electrons move almost only along one direction. Such a metal often opens a gap by a Peierls distortion, which needs a larger cell or less symmetry than the relaxation allows."]}, "run_times": {"this_property": ["r²SCAN+rVV10 single point with band energies, 10 runs (8 atoms, 6×6×6 k-mesh): from 10 s (bands at 64 k-points) to 68 s (bands at 1,372 k-points) on 16 vCPUs (AMD EPYC), summing to 6.4 min.", "BoltzTraP2, band interpolation and Boltzmann transport, 5 runs (8 atoms, 3 bands): from 2 s (64 irreducible k-points) to 43 s (2,744 irreducible k-points) on 4 vCPUs (AMD EPYC), summing to 58 s.", "Together these used 1.8 vCPU-hours."]}}